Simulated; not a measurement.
{"formula": "Ta2Ir2SnGe", "space_group": "Pm", "property": "orbital make-up of the electronic states", "method": {"name": "r²SCAN, with Löwdin's projections of the states", "program": "our DFT code", "known_error": "In our tests on 61 crystals, our DFT code and VASP agreed within 0.05 eV on a centre and 1 point on a share nine times in ten, but another choice of orbitals often changes a share by 10 to 60% of itself, and typically moves a centre by 0.1 eV, or by 0.3 for an early metal's d and 0.7 for a metal's p."}, "notes": ["Our DFT code projects the states on free atoms' orbitals, made orthogonal by Löwdin's method, and our own script averages over energy, so counts and shares are approximate.", "A shell's centre is the mean energy of the middle 80% of its filled states, over all its element's atoms, and its marks are the means around their 10% and 90% points. Its count includes its share of the bonds, so a formally empty shell has one too.", "Energies are from the valence-band top, and states are counted down to −12 eV, or −17 for Ta 5d, Sn 5s, Sn 5p, Ge 4s and Ge 4p. A shell may have gaps between its marks, so its centre is a mean and needn't be a level. Weight in a distant band can pull a mark far out, and the centre too.", "The shares of the highest filled and the lowest empty state are means over any states that are degenerate with them. Those within 0.3 eV can differ, since a flatter band nearby can outweigh that state.", "The rest of the states lies in shells that aren't named, such as most elements' outer s, or in no orbital, as between the atoms. Most metals' empty p shells aren't projected on, so their neighbours' counts and shares take in part of that weight.", "These states are calculated without spin–orbit coupling, which would split Ir 5d, Sn 5p and Ta 5d.", "The remaining notes are on the crystal's structure and ground state.", "In an intermetallic compound, boride, carbide or silicide of a transition metal, the gap in r²SCAN can be too wide as well as too narrow."], "structure": {"cell": {"a": 10.549, "b": 4.305, "c": 10.559, "beta": 109.48}, "sites": [["Ta", "1a", 0, 0, 0], ["Ta", "1a", 0.2444, 0, 0.7519], ["Ta", "1a", 0.4943, 0, 0.4901], ["Ta", "1a", 0.7496, 0, 0.2475], ["Ta", "1b", 0.1217, 0.5, 0.367], ["Ta", "1b", 0.3703, 0.5, 0.1227], ["Ta", "1b", 0.6263, 0.5, 0.8763], ["Ta", "1b", 0.8696, 0.5, 0.6219], ["Ir", "1a", 0.2437, 0, 0.9993], ["Ir", "1a", 0.4975, 0, 0.7479], ["Ir", "1a", 0.7407, 0, 0.4913], ["Ir", "1a", 0.9994, 0, 0.2437], ["Ir", "1b", 0.12, 0.5, 0.6289], ["Ir", "1b", 0.3699, 0.5, 0.3648], ["Ir", "1b", 0.6289, 0.5, 0.128], ["Ir", "1b", 0.8779, 0.5, 0.878], ["Sn", "1a", 0.4977, 0, 0.9995], ["Sn", "1a", 0.7479, 0, 0.7471], ["Sn", "1a", 0.9969, 0, 0.4966], ["Sn", "1b", 0.3704, 0.5, 0.6206], ["Ge", "1a", 0.2468, 0, 0.2459], ["Ge", "1b", 0.1217, 0.5, 0.8748], ["Ge", "1b", 0.6213, 0.5, 0.3702], ["Ge", "1b", 0.8742, 0.5, 0.123]], "relaxed_in": "r²SCAN", "starting_structure": "a calculated one from the Open Quantum Materials Database"}, "values": {"filled_shells": {"Ta 5d": {"electrons_per_atom": 3.8, "centre_eV": -2.29, "lower_mark_eV": -5.5, "upper_mark_eV": -0.4}, "Ir 5d": {"electrons_per_atom": 7.9, "centre_eV": -3.22, "lower_mark_eV": -4.8, "upper_mark_eV": -1.5}, "Sn 5s": {"electrons_per_atom": 1.3, "centre_eV": -7.97, "lower_mark_eV": -9.4, "upper_mark_eV": -2.9}, "Sn 5p": {"electrons_per_atom": 3.0, "centre_eV": -3.11, "lower_mark_eV": -5.6, "upper_mark_eV": -0.5}, "Ge 4s": {"electrons_per_atom": 1.4, "centre_eV": -8.88, "lower_mark_eV": -10.1, "upper_mark_eV": -3.6}, "Ge 4p": {"electrons_per_atom": 3.0, "centre_eV": -3.16, "lower_mark_eV": -5.6, "upper_mark_eV": -0.6}}, "shares_within_0.3_eV_of_the_valence_band_top_percent": {"Ta 5d": 44, "Ir 5d": 28, "Sn 5p": 12, "Ge 4p": 9, "the rest": 7}, "shares_within_0.3_eV_of_the_conduction_band_bottom_percent": {"Ta 5d": 91, "Ge 4p": 2, "Ir 5d": 2, "Sn 5p": 2, "the rest": 3}, "shares_of_the_highest_filled_state_percent": {"Ir 5d": 39, "Ta 5d": 35, "Sn 5p": 9, "Ge 4p": 9, "the rest": 8}, "shares_of_the_lowest_empty_state_percent": {"Ta 5d": 98, "the rest": 2}}, "ground_state": {"method": "r²SCAN", "program": "our DFT code", "energy_above_hull_meV_per_atom": 17, "magnetic_order": "none"}, "run_times": {"this_property": ["Our DFT code, r²SCAN single point with density of states (24 atoms, 54 k-points, 468-point k-mesh for the density of states): 5.2 min on 16 vCPUs (Intel Xeon)."]}}